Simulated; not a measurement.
{"formula": "PaCuP2", "space_group": "I4/mmm", "property": "plasma frequency and Fermi velocity", "method": {"name": "r²SCAN", "program": "The DFT code and BoltzTraP2 26.3.1", "known_error": "In our tests on 28 metals, its plasma frequencies missed the measured ones by 13% in the median and were mostly too high, most of all in the magnets Fe and FeSn, at 1.7 and 2.6 times the measured."}, "notes": ["BoltzTraP2 interpolated the bands from 387 irreducible k-points. The sums over the Fermi surface are at 300 K, without spin–orbit coupling. The plasma frequency is Drude's, unscreened. All electrons are taken to have one mean free path λ, which isn't calculated. Correlations that make electrons heavier are left out.", "In reality an actinide's 5f bands are much changed by spin–orbit coupling and by correlation, which are left out, so these figures are only a rough guide wherever those bands reach the Fermi level.", "The remaining notes are on the crystal's structure and ground state.", "Few compounds of Pa have been made, so a missing competing phase is likelier than usual.", "DFT can miss strong correlation in the 5f bands of protactinium, so the real states at the Fermi level may be quite different."], "structure": {"cell": {"a": 3.862, "c": 18.164}, "sites": [["Pa", "4e", 0, 0, 0.1083], ["Cu", "4d", 0, 0.5, 0.25], ["P", "4c", 0, 0.5, 0], ["P", "4e", 0, 0, 0.3294]], "relaxed_in": "r²SCAN", "starting_structure": "a calculated one from the Open Quantum Materials Database"}, "values": {"plasma_frequency_eV": 2.9, "rms_fermi_velocity_1e5_m_per_s": 2.89, "resistivity_times_mean_free_path_1e-16_ohm_m2": 18.4, "lowest_plasma_frequency_eV": 1.3, "highest_plasma_frequency_eV": 3.43, "resistivity_times_mean_free_path_along_best_axis_1e-16_ohm_m2": 13.5, "resistivity_times_mean_free_path_along_worst_axis_1e-16_ohm_m2": 68.0}, "ground_state": {"method": "r²SCAN", "program": "dft", "energy_above_hull_meV_per_atom": 42, "magnetic_order": "none"}, "notes_on_the_results": {"notes": ["The plasma frequency is 3.43 eV in the ab plane and 1.30 along c, with a root mean square of 2.90. On their own k-mesh, these sums have 0.65 states per eV and atom at the Fermi level.", "The resistivity times λ is 13.5 × 10⁻¹⁶ Ω m² in the ab plane and 68.0 along c, with a harmonic mean of 18.4."]}, "run_times": {"this_property": ["r²SCAN single point with band energies, 2 runs (8 atoms, 400 k-points): 25 s (bands at 65 k-points) and 35 s (bands at 157 k-points) on 4 vCPUs (Intel Xeon).", "r²SCAN single point with band energies, 3 runs (8 atoms, 400 k-points): from 11 s (bands at 387 k-points) to 17 s (bands at 320 k-points) on 16 vCPUs (Intel Xeon), summing to 43 s.", "BoltzTraP2, band interpolation and Boltzmann transport, 3 runs (8 atoms, 6 bands): from 5 s (65 irreducible k-points) to 6 s (157 irreducible k-points) on 4 vCPUs (AMD EPYC), summing to 16 s.", "Together these used 17 vCPU-minutes."]}}